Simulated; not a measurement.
{"formula": "Ca2MgAg", "space_group": "P4/mmm", "property": "Bader charges", "method": {"name": "r²SCAN, with Bader's analysis of the density", "program": "our DFT code", "known_error": "In our tests on over 100 crystals, our DFT code's and VASP's mean charges of an element differed by 0.01 e in the median, and by about 0.3 e at most, in perchlorates, where our DFT code's match a calculation with all the electrons."}, "notes": ["A Bader charge is not an oxidation state: in a salt it's usually smaller, and in an alloy it also counts how the atoms share the space.", "Our own script averages the atoms' charges, and gives any maximum of the density on a bond between two like atoms of a non-metal or metalloid to those atoms.", "Electrons between the atoms, as in an electride, count as an atom's unless the density has a maximum there."], "structure": {"cell": {"a": 3.735, "c": 8.039}, "sites": [["Ca", "2g", 0, 0, 0.2759], ["Mg", "1c", 0.5, 0.5, 0], ["Ag", "1d", 0.5, 0.5, 0.5]], "relaxed_in": "r²SCAN", "starting_structure": "a calculated one from the Alexandria database"}, "values": {"mean_charges_e": {"Ca": 1.27, "Mg": -0.92, "Ag": -1.61}, "mean_basin_volumes_Å3": {"Ca": 16.7, "Mg": 40.0, "Ag": 38.9}}, "ground_state": {"method": "r²SCAN", "program": "our DFT code", "energy_above_hull_meV_per_atom": 48, "magnetic_order": "none"}, "run_times": {"this_property": ["Our DFT code, r²SCAN single point with Bader charges (4 atoms, 1,960 k-points): 15 s on 4 vCPUs (AMD EPYC)."]}}